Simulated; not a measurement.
{"formula": "Tl2YPuS4", "space_group": "P2/m", "property": "effective masses", "method": {"name": "r²SCAN+rVV10 without spin–orbit coupling or phonons, as the bare bands' conductivity masses, averaged over each edge's carriers at 300 K", "program": "The DFT code and BoltzTraP2 26.3.1"}, "notes": ["A carrier's mass is the harmonic mean over directions.", "The distance to the next band is the least at one k-point, among the states within 0.1 eV of the edge.", "The moments are held in their order, which a real crystal may have lost at 300 K. Another order, even of nearly the same energy, can halve or double a heavy mass.", "Values are capped at 50 mₑ. A heavier mass is only rough, and the interpolation's noise can make it far too light.", "In reality an actinide's 5f bands are much changed by spin–orbit coupling and by correlation, which are left out, so the figures for any edge that is made of them are only a rough guide.", "The remaining notes are on the crystal's structure and ground state.", "A partly filled 5f shell has several states in r²SCAN, and a calculation can end in one that is up to 0.1 eV per atom above the lowest, with another gap and another ranking of the magnetic orders.", "r²SCAN puts the filled 5f levels of plutonium too high and the empty ones too low, so the real gap may be much wider than r²SCAN's.", "With spin–orbit coupling a gap in r²SCAN+rVV10 is usually too narrow, so it needn't be nearer the real one than the gap without.", "r²SCAN+rVV10 can choose the wrong magnetic order, or give one to a crystal that really has none."], "caution": "Some of these results are doubtful; see the notes after them.", "structure": {"cell": {"a": 7.042, "b": 4.04, "c": 7.765, "beta": 107.4}, "sites": [["Tl", "1a", 0, 0, 0], ["Tl", "1e", 0.5, 0.5, 0], ["Y", "1f", 0, 0.5, 0.5], ["Pu", "1g", 0.5, 0, 0.5], ["S", "2m", 0.2287, 0, 0.7004], ["S", "2n", 0.2611, 0.5, 0.2983]], "relaxed_in": "r²SCAN+rVV10", "starting_structure": "a calculated one from the Alexandria database"}, "values": {"electron_mass_mₑ": 7.9, "electron_masses_by_direction_mₑ": {"along b": 4.5, "along a": 6.9, "normal to the ab plane": "over 50"}, "electron_density_of_states_mass_mₑ": 12, "effective_density_of_conduction_states_at_300_K_per_cm3": 1.1e+21, "distance_to_the_next_conduction_band_of_its_spin_eV": 0.01, "hole_mass_mₑ": "over 50", "hole_masses_by_direction_mₑ": {"at 9° from a": "over 50", "along b": "over 50", "at 9° from the normal to the ab plane": "over 50"}, "hole_density_of_states_mass_mₑ": 16, "effective_density_of_valence_states_at_300_K_per_cm3": 1.6e+21, "distance_to_the_next_valence_band_of_its_spin_eV": 0.13}, "ground_state": {"method": "r²SCAN+rVV10", "program": "dft", "energy_above_hull_meV_per_atom": 1, "magnetic_order": "antiferromagnetic"}, "notes_on_the_results": {"notes": ["Electrons: 4.46 mₑ along b, 6.86 along a and 88 normal to the ab plane, with a harmonic mean of 7.86. Their density-of-states mass, with all bands and valleys, is 12.3 mₑ. At the edge's own wavevector, the next band of its spin lies 0.17 eV higher. Among the states within 0.1 eV of the edge, that vertical distance falls to about 0.01 eV.", "Holes: 57 mₑ at 9° from a, 75 along b and 300 at 9° from the normal to the ab plane, with a harmonic mean of 88. Their density-of-states mass, with all bands and valleys, is 16.0 mₑ. At the edge's own wavevector, the next band of its spin lies 0.14 eV lower. Among the states within 0.1 eV of the edge, that vertical distance falls to about 0.13 eV.", "HSE06 puts a band edge in another valley, so the masses may differ from these.", "The gap of these bands, 0.91 eV, is well under HSE06's, 2.27, so their edges may be other states than the real ones, or have other shapes.", "The magnetic cell is twice as large as the crystal's primitive cell. That folds the bands, so the next band can be the same one, brought from another wavevector.", "The remaining notes are on the crystal's structure and ground state.", "The ground state's moments on plutonium are the spins alone, without the orbital moments that spin–orbit coupling brings. The real moments on plutonium, and their order, may be quite different, or they may vanish."], "on_the_method": {"known_error": "We have no test on magnets or on bands as narrow as its electrons' and holes', whose masses depend strongly on the functional, and whose real carriers often hop as small polarons."}}, "run_times": {"this_property": ["r²SCAN+rVV10 single point with band energies, 5 runs (16 atoms, 105 k-points, spin-polarised): from 3.0 min to 7.6 min (both of those: bands at 320 k-points) on 16 vCPUs, summing to 24 min.", "BoltzTraP2, band interpolation and Boltzmann transport (16 atoms, 12 bands, 300 irreducible k-points): 6 s on 4 vCPUs (AMD EPYC).", "Together these used 6.5 vCPU-hours."]}}